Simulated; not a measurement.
{"formula": "CsCoCl3", "space_group": "P6_3/mmc", "property": "orbital make-up of the electronic states", "method": {"name": "r²SCAN+U+rVV10 (U = 2.3 eV on Co), with Löwdin's projections of the states", "program": "our DFT code", "known_error": "In our tests on eleven compounds of Cr to Ni, VASP's U, which acts on other orbitals than our DFT code's, gave the d states 1 to 9 points more of the valence edge, in one made the lowest empty state another band's, and moved the d states' centre up by up to 0.4 eV and the anion's p down by up to 0.6 in the five where those were compared, while another choice of orbitals often changes a share by 10 to 60% of itself."}, "notes": ["Our DFT code projects the states on free atoms' orbitals, made orthogonal by Löwdin's method, and our own script averages over energy, so counts and shares are approximate.", "A shell's centre is the mean energy of the middle 80% of its filled states, over all its element's atoms, and its marks are the means around their 10% and 90% points. Its count includes its share of the bonds, so a formally empty shell has one too.", "Energies are from the valence-band top, and states are counted down to −12 eV, or −17 for Cs 5p and Cl 3p. A shell may have gaps between its marks, so its centre is a mean and needn't be a level. Weight in a distant band can pull a mark far out, and the centre too.", "The U lowers the filled states of the shell that it acts on and raises the empty ones, so these figures depend on its size.", "The shares of the highest filled and the lowest empty state are means over any states that are degenerate with them. Those within 0.3 eV can differ, since a flatter band nearby can outweigh that state.", "The rest of the states lies in shells that aren't named, such as most elements' outer s, or in no orbital, as between the atoms. Most metals' empty p shells aren't projected on, so their neighbours' counts and shares take in part of that weight.", "The empty d shell of Cs isn't projected on, so the other atoms' shares take in part of that weight.", "These states are calculated without spin–orbit coupling, which would split Cs 5p.", "The remaining notes are on the crystal's structure and ground state.", "In our tests on five chlorides and bromides, the gap in r²SCAN with a U was up to 1.5 eV too narrow.", "r²SCAN+U+rVV10 can choose the wrong magnetic order, or give one to a crystal that really has none."], "caution": "The crystal's structure or ground state is in some doubt; see the notes after the results.", "values": {"filled_shells": {"Cs 5p": {"electrons_per_atom": 6.0, "centre_eV": -6.3, "lower_mark_eV": -6.4, "upper_mark_eV": -5.8}, "Co 3d": {"electrons_per_atom": 7.2, "centre_eV": -2.97, "lower_mark_eV": -4.8, "upper_mark_eV": -0.5}, "Cl 3p": {"electrons_per_atom": 5.7, "centre_eV": -1.84, "lower_mark_eV": -3.9, "upper_mark_eV": -0.5}}, "shares_within_0.3_eV_of_the_valence_band_top_percent": {"Cl 3p": 68, "Co 3d": 31, "the rest": 1}, "shares_within_0.3_eV_of_the_conduction_band_bottom_percent": {"Co 3d": 93, "Cl 3p": 4, "the rest": 2}, "shares_of_the_highest_filled_state_percent": {"Cl 3p": 67, "Co 3d": 32, "the rest": 1}, "shares_of_the_lowest_empty_state_percent": {"Co 3d": 94, "Cl 3p": 3, "the rest": 3}}, "structure": {"cell": {"a": 7.157, "c": 5.947}, "sites": [["Cs", "2c", "1/3", "2/3", 0.25], ["Co", "2a", 0, 0, 0], ["Cl", "6h", 0.8424, 0.6848, 0.25]], "relaxed_in": "r²SCAN+U+rVV10 (U = 2.3 eV on Co)", "starting_structure": "a measured one from the Crystallography Open Database"}, "ground_state": {"method": "r²SCAN+U+rVV10", "program": "our DFT code", "energy_above_hull_meV_per_atom": 0, "magnetic_order": "antiferromagnetic"}, "notes_on_the_results": {"notes": ["The highest energy at which Cs 5p holds most of the states is −6.17 eV, and the next band begins 1.00 eV above that.", "The remaining notes are on the crystal's structure and ground state.", "The electrons with a U may settle in several states, and this is the lowest that a search found in this cell."]}, "run_times": {"this_property": ["Our DFT code, r²SCAN+U+rVV10 single point with density of states (20 atoms, 60 k-points, 400-point k-mesh for the density of states, spin-polarised): 73 s on 16 vCPUs (AMD EPYC)."]}}